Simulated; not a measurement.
{"formula": "La5Ni6Al11", "space_group": "Cmmm", "property": "electric field gradients and quadrupole couplings", "method": {"name": "r²SCAN", "program": "our DFT code", "known_error": "In our tests on 74 crystals, 83 quadrupole couplings of various elements lay typically 10% from the measured ones, and within 25% four times in five, though small ones can be far off."}, "notes": ["The gradients are for atoms at rest. Vzz is the tensor's principal value of largest size. A coupling is the size of eQVzz/h, for the isotope's tabulated quadrupole moment Q (Stone, IAEA, INDC(NDS)-0833, 2021). A site's number counts its element's sites in the structure's order."], "caution": "Some of these results are doubtful; see the notes after them.", "structure": {"cell": {"a": 13.814, "b": 14.17, "c": 4.19}, "sites": [["La", "2a", 0, 0, 0], ["La", "8q", 0.1428, 0.3249, 0.5], ["Ni", "4i", 0, 0.4102, 0], ["Ni", "8q", 0.0893, 0.1364, 0.5], ["Al", "2c", 0.5, 0, 0.5], ["Al", "4g", 0.3387, 0, 0], ["Al", "4h", 0.199, 0, 0.5], ["Al", "4i", 0, 0.2185, 0], ["Al", "8p", 0.1859, 0.1394, 0]], "relaxed_in": "r²SCAN", "starting_structure": "a guess, made by putting other elements into another crystal's structure, and relaxing or resizing it with learned potentials"}, "values": {"sites": {"La1": {"Vzz_1e21_V_per_m2": -6.4, "asymmetry": 0.69, "isotope": "139La", "quadrupole_coupling_size_MHz": 31.9, "highest_NQR_line_MHz": 6.48}, "La2": {"Vzz_1e21_V_per_m2": -6.18, "asymmetry": 0.36, "isotope": "139La", "quadrupole_coupling_size_MHz": 30.8, "highest_NQR_line_MHz": 6.51}, "Ni1": {"Vzz_1e21_V_per_m2": 1.82, "asymmetry": 0.9, "isotope": "61Ni", "quadrupole_coupling_size_MHz": 7.12, "highest_NQR_line_MHz": 4.01}, "Ni2": {"Vzz_1e21_V_per_m2": 6.1, "asymmetry": 0.17, "isotope": "61Ni", "quadrupole_coupling_size_MHz": 23.9, "highest_NQR_line_MHz": 12.0}, "Al1": {"Vzz_1e21_V_per_m2": 4.64, "asymmetry": 0.21, "Vzz_axis": "along a", "isotope": "27Al", "quadrupole_coupling_size_MHz": 16.5, "highest_NQR_line_MHz": 4.89}, "Al2": {"Vzz_1e21_V_per_m2": 1.29, "asymmetry": 0.73, "Vzz_axis": "along c", "isotope": "27Al", "quadrupole_coupling_size_MHz": 4.56, "highest_NQR_line_MHz": 1.26}, "Al3": {"Vzz_1e21_V_per_m2": 1.73, "asymmetry": 0.63, "Vzz_axis": "along c", "isotope": "27Al", "quadrupole_coupling_size_MHz": 6.12, "highest_NQR_line_MHz": 1.72}, "Al4": {"Vzz_1e21_V_per_m2": 1.09, "asymmetry": 0.42, "Vzz_axis": "along a", "isotope": "27Al", "quadrupole_coupling_size_MHz": 3.88, "highest_NQR_line_MHz": 1.13}, "Al5": {"Vzz_1e21_V_per_m2": 2.15, "asymmetry": 0.37, "Vzz_axis": "at 85° to its shortest bond (to Ni)", "isotope": "27Al", "quadrupole_coupling_size_MHz": 7.6, "highest_NQR_line_MHz": 2.22}}}, "ground_state": {"method": "r²SCAN", "program": "our DFT code", "energy_above_hull_meV_per_atom": 65, "magnetic_order": "none"}, "notes_on_the_results": {"notes": ["By Löwdin's projections, Al1's p orbital along the axis of Vzz holds 0.59 electrons, and the two across it 0.85 each on average; Al3's p orbital along the axis of Vzz holds 0.67 electrons, and the two across it 0.80 each on average; Al5's p orbital along the axis of Vzz holds 0.69 electrons, and the two across it 0.78 each on average. These counts move charge from anions to cations, so they compare only between sites with like neighbours, and to about 0.03 electron. In our tests such counts followed large changes of a gradient, but not always those of about 10%.", "The gradient at Ni1 and Ni2 is less sure than the known error says. In our repeats of gradients over 0.3 × 10²¹ V/m² that passed our other checks, our DFT code's and VASP's sizes differed by over a quarter at 17 of 48 sites of Ni and 12 of 44 of Ir, against 4% of all others.", "At La1, La2, Ni1 and Ni2, a coarser mesh of k-points may change the gradient by up to a quarter, or by 0.04 × 10²¹ V/m² where it is small.", "Where the asymmetry is near 1, Vzz's sign and axis say little."]}, "run_times": {"this_property": ["Our DFT code, r²SCAN single point with electric field gradients, 2 runs (22 atoms): 15 s (216 k-points) and 33 s (450 k-points) on 16 vCPUs.", "Our DFT code, r²SCAN single point (22 atoms, 216 k-points): 47 s on 16 vCPUs (Intel Xeon).", "Together these used 25 vCPU-minutes."]}}